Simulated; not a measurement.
{"formula": "CsHgZnF6", "space_group": "Imma", "property": "relaxed structure and formation energy", "method": {"name": "r²SCAN", "program": "dft", "known_error": "On oxides and halides in our tests, it missed measured formation enthalpies by 0.07 eV per atom and volumes by 1% on average. Its competing phases and elements may have used any of our builds. Put on one zero, their energies agreed within 0.13 meV per atom in nine of ten, but about one magnetic run in fifty ended in another state."}, "notes": ["A learned potential took the relaxation's first steps, and DFT finished it. No distortion of lower symmetry was looked for, except any that an order of spins or orbitals brings, so the crystal may be unstable against one.", "The values with spin–orbit coupling rest on a further run, with no atom moved and the spins started along c. All the others leave it out.", "The hull is built from a list of measured and predicted phases of these elements, in the same method. Most of those were relaxed by a learned potential and then loosely by DFT, which in a few left the potential's cell as it was.", "The states at the Fermi level are averaged over about 0.1 eV.", "A label such as F1 counts that element's sites, in the structure's order.", "The formation energy is relative to bcc Cs, solid Hg, hcp Zn and F₂ molecules.", "Our list of phases has no other structure of this formula, so none was compared.", "Without a U, r²SCAN can turn an insulating oxide or halide with moments into a metal.", "r²SCAN can give a metal moments that are too large, or that the real one lacks, and can choose the wrong order."], "caution": "Some of these results are doubtful; see the notes after them.", "structure": {"cell": {"a": 7.533, "b": 7.9, "c": 10.608}, "sites": [["Cs", "4e", 0, 0.25, 0.595], ["Hg", "4a", 0, 0, 0], ["Zn", "4c", 0.25, 0.25, 0.25], ["F", "4e", 0, 0.25, 0.2894], ["F", "4e", 0, 0.25, 0.9005], ["F", "16j", 0.2236, 0.0712, 0.1196]], "relaxed_in": "r²SCAN", "before_relaxation": {"source": "a calculated one from the Alexandria database", "space_group": "Imma", "cell": {"a": 7.659, "b": 8.042, "c": 10.841}, "sites": [["Cs", "4e", 0, 0.25, 0.5987], ["Hg", "4a", 0, 0, 0], ["Zn", "4c", 0.25, 0.25, 0.25], ["F", "4e", 0, 0.25, 0.293], ["F", "4e", 0, 0.25, 0.9009], ["F", "16j", 0.2229, 0.0705, 0.1207]]}}, "values": {"formation_energy_eV_per_atom": -2.134, "energy_above_hull_meV_per_atom": 18, "cohesive_energy_eV_per_atom": 3.01, "band_gap_eV": 0.0, "states_at_fermi_level_per_eV_per_atom": 0.28, "unenhanced_sommerfeld_coefficient_mJ_per_K2_per_mol_of_atoms": 0.65, "density_g_per_cm3": 5.4, "volume_Å3_per_atom": 17.53, "magnetic_order": "ferromagnetic", "kind_of_order_is_decided_in_this_method": false, "net_moment_μB_per_formula_unit": 0.97, "formation_energy_with_spin_orbit_eV_per_atom": -2.136, "band_gap_with_spin_orbit_eV": 0.0, "states_at_fermi_level_with_spin_orbit_per_eV_per_atom": 0.29, "dimensions_of_bonding": 3, "is_polar": false, "nearest_neighbours_Å": {"Zn–F": 1.93, "Hg–F": 2.18, "Cs–F": 3.24}, "neighbours": {"Cs": "12 F at 3.24 to 3.77 Å [2 more F at 4.14 Å]", "Hg": "6 F (4 at 2.18 and 2 at 2.24 Å) [HgF₆ octahedron, angles 79 to 101°]", "Zn": "6 F (2 at 1.93 and 4 at 1.99 Å) [ZnF₆ octahedron, angles 87 to 93°]", "F1": "2 Zn at 1.93 Å (155° apart) and 1 Cs at 3.24 Å", "F2": "2 Hg at 2.24 Å (124° apart) and 3 Cs (1 at 3.24 and 2 at 3.77 Å)", "F3": "1 Zn at 1.99 Å, 1 Hg at 2.18 Å (Zn–F–Hg 132°) and 2 Cs at 3.29 and 3.39 Å"}, "shortest_distances_of_other_pairs_Å": {"Zn–Zn": 3.77, "Hg–Zn": 3.81, "Hg–Hg": 3.95}, "lowest_mixture_of_other_formulas": [{"formula": "CsZn2F6", "space_group": "Fd-3m", "share_of_atoms": 0.5, "formation_energy_eV_per_atom": -2.483, "structure_is_by_analogy": true}, {"formula": "CsHgF4", "space_group": "C2/c", "share_of_atoms": 0.333, "formation_energy_eV_per_atom": -1.927, "structure_is_from": "Alexandria"}, {"formula": "HgF2", "space_group": "Fm-3m", "share_of_atoms": 0.167, "formation_energy_eV_per_atom": -1.614, "structure_is_from": "the Materials Project"}], "energy_above_that_mixture_meV_per_atom": 18}, "notes_on_the_results": {"notes": ["Through its 6 F, Hg shares corners with 2 Hg (Hg–F–Hg 124°) and 4 Zn. Through its 6 F, Zn shares corners with 4 Hg and 2 Zn (Zn–F–Zn 155°). That count leaves out Cs.", "The magnetic order is undecided, since the lowest states are too close to rank with confidence.", "It has no gap, as the valence and conduction bands overlap, by at least 0.59 eV.", "With spin–orbit coupling it has no gap, as the valence and conduction bands, of both spins together, overlap by at least 0.51 eV. Without it there is none, as they overlap by at least 0.52 eV. The two overlaps come from different k-points, so a change in them needn't all be the coupling's."]}, "run_times": {"relaxation_and_ground_state": ["The learned potential PET-MAD, first guess at the structure, which DFT may not use (18 atoms): 11 s on 4 vCPUs (Intel Xeon).", "r²SCAN single point, 4 runs (18 atoms): from 8 s (4×4×4 k-mesh, light settings) to 17 s (4×4×4 k-mesh, spin-polarised, light settings) on 4 vCPUs, summing to 49 s.", "r²SCAN single point, 9 runs (spin-polarised): from 8 s (36 atoms, 36 k-points, light settings) to 35 s (18 atoms, 300 k-points) on 16 vCPUs, summing to 2.8 min.", "r²SCAN relaxation, 2 runs (spin-polarised, 5 steps): 31 s (18 atoms, 5×5×5 k-mesh) and 34 s (36 atoms, 150 k-points) on 16 vCPUs.", "r²SCAN single point with band energies, 2 runs (18 atoms, 300 k-points, spin-polarised): 34 s (bands at 32 k-points) and 37 s (bands at 153 k-points) on 16 vCPUs.", "r²SCAN single point with density of states (18 atoms, 4×4×4 k-mesh, 8×8×8 k-mesh for the density of states, spin-polarised): 73 s on 16 vCPUs (Intel Xeon).", "r²SCAN+SOC single point with density of states (18 atoms, 4×4×4 k-mesh, 8×8×8 k-mesh for the density of states): 44 s on 16 vCPUs (AMD EPYC).", "r²SCAN+SOC single point with band energies (18 atoms, 4×4×4 k-mesh, bands at 16 k-points): 25 s on 16 vCPUs (AMD EPYC).", "Together these used 2.0 vCPU-hours."]}}